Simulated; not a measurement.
{"formula": "Pt9CuGa2", "space_group": "P4/mmm", "property": "electric field gradients and quadrupole couplings", "method": {"name": "r²SCAN", "program": "dft", "known_error": "These runs use's own PAW data, which differ from the ground state's."}, "notes": ["The gradients are for atoms at rest. Vzz is the tensor's principal value of largest size. A coupling is the size of eQVzz/h, for the isotope's tabulated quadrupole moment Q (Stone, IAEA, INDC(NDS)-0833, 2021). A site's number counts its element's sites in the structure's order.", "Spin–orbit coupling is left out, which can move the gradients at and beside Pt. In our tests it moved some heavy elements' by next to nothing, and Bi's in Bi₂Se₃ by over half."], "caution": "Some of these results are doubtful; see the notes after them.", "structure": {"cell": {"a": 3.892, "c": 11.699}, "sites": [["Pt", "1a", 0, 0, 0], ["Pt", "2e", 0, 0.5, 0.5], ["Pt", "2g", 0, 0, 0.3331], ["Pt", "4i", 0, 0.5, 0.1651], ["Cu", "1c", 0.5, 0.5, 0], ["Ga", "2h", 0.5, 0.5, 0.3297]], "relaxed_in": "r²SCAN", "starting_structure": "a calculated one from the Alexandria database"}, "values": {"sites": {"Pt1": {"Vzz_1e21_V_per_m2": -4.82, "asymmetry": 0.0, "Vzz_axis": "along c"}, "Pt2": {"Vzz_1e21_V_per_m2": -13.5, "asymmetry": 0.13, "Vzz_axis": "at right angles to c"}, "Pt3": {"Vzz_1e21_V_per_m2": -12.5, "asymmetry": 0.0, "Vzz_axis": "along c"}, "Pt4": {"Vzz_1e21_V_per_m2": -8.35, "asymmetry": 0.15, "Vzz_axis": "at right angles to c"}, "Cu": {"Vzz_1e21_V_per_m2": null}, "Ga": {"Vzz_1e21_V_per_m2": -0.14, "asymmetry": 0.0, "isotope": "69Ga", "quadrupole_coupling_size_MHz": 0.564, "highest_NQR_line_MHz": 0.282}}}, "ground_state": {"method": "r²SCAN", "program": "dft", "energy_above_hull_meV_per_atom": 38, "magnetic_order": "none"}, "notes_on_the_results": {"notes": ["In 10²¹ V/m², Vzz comes out as +0.09 (asymmetry 0.00) at Cu. That isn't given as a value, since it changes much with the k-points.", "At Pt1, a coarser mesh of k-points changes the gradient by 7%.", "By Löwdin's projections in the DFT code, Pt2's d orbitals hold 8.95 electrons, and dxy + dx²−y² − (dxz + dyz)/2 − dz² is +0.06, with z along the axis of Vzz; Pt3's d orbitals hold 8.96 electrons, and dxy + dx²−y² − (dxz + dyz)/2 − dz² is +0.05, with z along the axis of Vzz; Pt4's d orbitals hold 8.97 electrons, and dxy + dx²−y² − (dxz + dyz)/2 − dz² is +0.08, with z along the axis of Vzz. These counts move charge from anions to cations, so they compare only between sites with like neighbours, and to about 0.03 electron. A positive imbalance makes Vzz more positive, but uneven p orbitals, which aren't counted, often outweigh it.", "The gradient at Pt1, Pt2, Pt3 and Pt4 is what is left of large parts that cancel.", "At Ga, a coarser mesh of k-points may change the gradient by up to a quarter, or by 0.04 × 10²¹ V/m² where it is small.", "We haven't compared a gradient at Pt1, Pt2, Pt3 and Pt4 with measurement, so the known error doesn't cover it."]}, "run_times": {"this_property": ["r²SCAN single point with electric field gradients (12 atoms, 1,024 k-points): 1.7 min on 4 vCPUs (Intel Xeon).", "r²SCAN single point with electric field gradients on a coarser k-mesh as a check (12 atoms, 486 k-points): 45 s on 4 vCPUs (Intel Xeon).", "r²SCAN single point (12 atoms, 486 k-points): 54 s on 4 vCPUs (Intel Xeon).", "Together these used 13 vCPU-minutes."]}}